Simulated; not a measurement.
{"formula": "La5Mg4In4", "space_group": "I4/m", "property": "orbital make-up of the electronic states", "method": {"name": "r²SCAN, with Löwdin's projections of the states", "program": "our DFT code", "known_error": "In our tests on 61 crystals, our DFT code and VASP agreed within 0.05 eV on a centre and 1 point on a share nine times in ten, but another choice of orbitals often changes a share by 10 to 60% of itself, and typically moves a centre by 0.1 eV, or by 0.3 for an early metal's d and 0.7 for a metal's p."}, "notes": ["Our DFT code projects the states on free atoms' orbitals, made orthogonal by Löwdin's method, and our own script averages over energy, so counts and shares are approximate.", "A shell's centre is the mean energy of the middle 80% of its filled states, over all its element's atoms, and its marks are the means around their 10% and 90% points. Its count includes its share of the bonds, so a formally empty shell has one too.", "Energies are from the Fermi level, and states are counted down to −12 eV, or −17 for La 5d, In 5s and In 5p. A shell may have gaps between its marks, so its centre is a mean and needn't be a level. Weight in a distant band can pull a mark far out, and the centre too.", "Densities of states are of both spins, and are converged to about 5%, except beside narrow peaks and in dips. Those at the Fermi level are averaged over about 0.1 eV, so beside a steep edge they take in its tail.", "The rest of the states lies in shells that aren't named, such as most elements' outer s, or in no orbital, as between the atoms. Most metals' empty p shells aren't projected on, so their neighbours' counts and shares take in part of that weight.", "The d shell of La is wide enough to take in part of the neighbours' states, so its weight in the filled states and at the Fermi level can be too high.", "The f shell of La is empty in the free atom, so its count is mixed in from other states, and its weight in the filled states and at the Fermi level depends much on the projection.", "These states are calculated without spin–orbit coupling, which would split In 5p."], "caution": "The crystal's structure or ground state is in some doubt; see the notes after the results.", "values": {"filled_shells": {"La 5d": {"electrons_per_atom": 2.2, "centre_eV": -1.29, "lower_mark_eV": -4.4, "upper_mark_eV": -0.2}, "La 4f": {"electrons_per_atom": 0.1, "centre_eV": -0.83, "lower_mark_eV": -2.8, "upper_mark_eV": -0.1}, "In 5s": {"electrons_per_atom": 1.3, "centre_eV": -5.49, "lower_mark_eV": -6.4, "upper_mark_eV": -3.0}, "In 5p": {"electrons_per_atom": 2.8, "centre_eV": -1.45, "lower_mark_eV": -3.2, "upper_mark_eV": -0.4}}, "states_at_the_fermi_level_per_eV_per_atom": 0.62, "mean_states_per_eV_per_atom_in_ranges_from_the_fermi_level": {"−1.5 to 0 eV": 0.82, "−0.3 to 0 eV": 0.65, "0 to 0.3 eV": 0.68, "0 to 1.5 eV": 0.83}, "shares_at_the_fermi_level_percent": {"La 5d": 57, "In 5p": 24, "La 4f": 5, "In 5s": 1, "the rest": 13}, "states_at_the_fermi_level_per_eV_per_atom_of_its_element": {"La 5d": 0.92, "La 4f": 0.084, "In 5s": 0.019, "In 5p": 0.48}}, "structure": {"cell": {"a": 12.786, "c": 4.75}, "sites": [["La", "2a", 0, 0, 0], ["La", "8h", 0.2962, 0.3677, 0], ["Mg", "8h", 0.1035, 0.5761, 0], ["In", "8h", 0.0555, 0.2576, 0]], "relaxed_in": "r²SCAN", "starting_structure": "a calculated one from the Alexandria database"}, "ground_state": {"method": "r²SCAN", "program": "our DFT code", "energy_above_hull_meV_per_atom": 61, "magnetic_order": "ferromagnetic"}, "notes_on_the_results": {"notes": ["Within 1.5 eV of the Fermi level the density of states, per eV and atom and averaged over about 0.1 eV, is highest (1.47) at the upper end of that range. Within 1.5 eV of the Fermi level it is lowest (0.54) at the lower end of that range.", "The remaining notes are on the crystal's structure and ground state.", "DFT often gives a metal weak moments that the real one lacks, so this one's may not be real."]}, "run_times": {"this_property": ["Our DFT code, r²SCAN single point with density of states (13 atoms, 8×8×8 k-mesh, 15×15×15 k-mesh for the density of states, spin-polarised): 3.6 min on 16 vCPUs (AMD EPYC)."]}}